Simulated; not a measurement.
{"formula": "C7H11N3O3", "space_group": "P-1", "property": "refractive index and optical absorption", "method": {"name": "r²SCAN+rVV10 by independent particles, moved to HSE06's gap, without excitons, local fields, phonons or spin–orbit coupling", "program": "dft", "known_error": "In our tests on three crystals of molecules or rare-gas atoms the refractive index was 6 to 9% too high, partly because their relaxed cells are denser than the measured ones."}, "notes": ["Local fields, which are strong in a molecule or a molecular ion, would lower the index most along its bonds, and can halve the birefringence, though they hardly changed a carbonate's.", "The onsets rest on HSE06's gap, which is too narrow in such crystals, and leave out excitons, which lower a real edge and so take back much of that error, or reverse it. In our two tests, that gap lay 0.3 and 0.4 eV above the measured edge of absorption.", "The remaining notes are on the crystal's structure and ground state.", "In a crystal of molecules, the gap in r²SCAN+rVV10 was typically 35 to 45% narrower than by G₀W₀ in our tests."], "structure": {"cell": {"a": 6.329, "b": 6.484, "c": 11.215, "alpha": 83.12, "beta": 78.59, "gamma": 67.88}, "sites": [["C", "2i", 0.0268, 0.2519, 0.1311], ["C", "2i", 0.1786, 0.0133, 0.6307], ["C", "2i", 0.2288, 0.7109, 0.8199], ["C", "2i", 0.2523, 0.7992, 0.6898], ["C", "2i", 0.2615, 0.9811, 0.5037], ["C", "2i", 0.3223, 0.8278, 0.8966], ["C", "2i", 0.3699, 0.4603, 0.8271], ["H", "2i", 0.0426, 0.3058, 0.0348], ["H", "2i", 0.0855, 0.351, 0.1796], ["H", "2i", 0.137, 0.0771, 0.1396], ["H", "2i", 0.1508, 0.2785, 0.4445], ["H", "2i", 0.2275, 1.0068, 0.8957], ["H", "2i", 0.3099, 0.3662, 0.7758], ["H", "2i", 0.3029, 0.7616, 0.9907], ["H", "2i", 0.3492, 0.3998, 0.9221], ["H", "2i", 0.4479, 0.4952, 0.6046], ["H", "2i", 0.4458, 0.5758, 0.2048], ["H", "2i", 0.5053, 0.7962, 0.8631], ["O", "2i", 0.0178, 0.3855, 0.6039], ["O", "2i", 0.0408, 0.7621, 0.2139], ["O", "2i", 0.2358, 0.1309, 0.4115], ["N", "2i", 0.0452, 0.2198, 0.6777], ["N", "2i", 0.3656, 0.665, 0.5992], ["N", "2i", 0.3746, 0.7675, 0.485]], "relaxed_in": "r²SCAN+rVV10", "starting_structure": "a measured one from the Crystallography Open Database"}, "values": {"refractive_index_at_long_wavelengths": 1.7, "electronic_permittivity": 2.9, "refractive_index_at_589_nm": 1.75, "refractive_index_at_589_nm_by_polarisation": {"at 11° from a": 1.5, "at 43° from c": 1.82, "at 49° from b": 1.89}, "birefringence_at_long_wavelengths": 0.327, "birefringence_at_589_nm": 0.387, "abbe_number": 20, "onset_of_direct_absorption_at_1_per_μm_eV": 3.79, "onset_above_band_gap_eV": 0.15, "onset_of_direct_absorption_at_10_per_μm_eV": 3.92, "direct_absorption_at_589_nm_per_μm": 0, "efficiency_of_an_ideal_solar_cell_0.5_μm_thick_by_direct_absorption_percent": 0.4}, "ground_state": {"method": "r²SCAN+rVV10", "program": "dft", "energy_above_hull_meV_per_atom": 325, "magnetic_order": "none"}, "notes_on_the_results": {"notes": ["Every transition is moved up by 0.93 eV, which makes the least direct gap 3.65 eV, as in HSE06. That is also its band gap, to within 0.02 eV.", "The transition across r²SCAN+rVV10's least direct gap, at Γ, is forbidden or nearly so: its Kane energy 2|p|²/m is under 0.01 eV. The first transition at that point whose mean Kane energy is 1 eV or more lies 1.81 eV higher.", "Some polarisation reaches 1 per μm at 3.72 eV, and at 4.15 eV all of them do, a spread of 0.43 eV. The first polarisation lies at 45° from b and the last at 4° from a, 88° apart.", "Up to 11 eV, the mean ε₂, smoothed by 0.1 eV, has 6 peaks, of which the lowest in energy and the most prominent are 1.4 at 4.0 eV, 3.1 at 4.7 eV, 1.6 at 5.7 eV and 1.7 at 7.0 eV.", "The remaining notes are on the crystal's structure and ground state.", "Its volume ends 5% smaller than in the measured structure from which it began. The calculation leaves out thermal and zero-point expansion."]}, "run_times": {"this_property": ["HSE06 single point with band energies (48 atoms, 24 k-points, bands at 4 k-points): 31 s on 16 vCPUs (Intel Xeon).", "r²SCAN+rVV10 single point with independent-particle optics (48 atoms, 48 k-points, 180 bands, k·p interpolation between the k-points): 59 s on 16 vCPUs (Intel Xeon).", "r²SCAN+rVV10 single point with independent-particle optics (48 atoms, 48 k-points, 1 k-point for the optics, 65 empty bands): 31 s on 16 vCPUs (Intel Xeon).", "Together these used 32 vCPU-minutes."]}}